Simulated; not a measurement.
{"step": "Si(CH3)3(OC(CH3)(CHC(CH3)(O)))* → Si(CH3)2(OC(CH3)(CHC(CH3)(O)))* + CH3*", "face": "Ru(0001)", "about": "Part of a network of reactions for the thermal atomic layer deposition of Ru on itself. The slab was cut from the crystal at rev-vdW-DF2's lattice (a = 2.711, c = 4.276 Å), and is 6.4 Å thick, with its lowest 50% of atoms held. In rev-vdW-DF2's tests of this slab with Cl, CO and an adatom, a finer k-mesh than the energies' moved an energy of adsorption by up to 0.01 eV (0.5%), a wider cell (where the site was the same) by 0.01 eV (0.6%), and more held layers by 0.07 eV (3.3%), where the percentages are of those energies' mean size.", "method": "Plane-wave PAW DFT in our DFT code. rev-vdW-DF2 made the structures and vibrations, from starts that learned potentials proposed, and r²SCAN+rVV10, optB88-vdW and RPBE are single points on those structures. optB88-vdW is close kin to rev-vdW-DF2, so their agreement shows little, and RPBE has no dispersion, so it binds large fragments too weakly. A star marks what is adsorbed. Each fragment is alone in its cell on a clean face, where a film that grows is crowded and rough. Energies are electronic, with no zero-point energy unless they say so. The slab is Ru100, with its lowest 50 atoms held, in a cell of 1.59 nm² by 25 Å, with a dipole correction. Its k-mesh is 2×2 shifted for structures and 3×3 shifted for energies, which are extrapolated from a Gaussian smearing of 0.2 eV. Each energy had a search for lower electronic states. rev-vdW-DF2's also tested for a magnet, and the other methods have spin only where it found one. Wavenumbers are with the slab held still, so by the reduced mass the stretch of a bond to one of its atoms is too low, by up to about half where that atom is much the lighter. Reactants and products are each at their lowest found, and apart, from runs that aren't among those timed here. For a metal complex that any cycle doses, a whole silane, H2, O2, O3 and N2O, that is only among the forms in which it lands from the gas. Free molecules and solids were relaxed in rev-vdW-DF2 too, in cells and meshes of their own, and each method has one cutoff for them and the slab. Atoms count as bonded within 1.22 times the sum of their covalent radii plus 0.1 Å, and hollows of different stacking aren't told apart.", "search": "The learned potential PET-MAD began 18 scans and 40 guesses with the bonds half made, and refined the lowest, which it also tried at 24 other places. Another learned potential climbed from 32 copies of the lowest tops. DFT tried 4 of the lowest paths, and a lower one may exist. Moves between sites and conformers are taken to be faster than the step. One calculator jumped between all these structures, which is the likely cause of any warning on its trajectory's energy.", "known_errors": ["Against 15 barriers of small molecules on Ru, Rh, Ir and NiAl, derived from measurements (three are those of functionals that match molecular beams, one of them RPBE), the mean absolute error was 0.41 eV (46% of the mean size) in rev-vdW-DF2, 0.50 (55%) in r²SCAN+rVV10, 0.35 (39%) in optB88-vdW and 0.16 (18%) in RPBE. On average rev-vdW-DF2 put the 7 from the gas 0.56 eV (77%) too low, the 5 splittings on the surface 0.29 eV (31%) too low and the 3 recombinations 0.28 eV (22%) too high. In rev-vdW-DF2, 29 differences between them of over 0.2 eV (0.87 on average) were 58% off, and 86% had the right sign. So rev-vdW-DF2 missed our pass mark (0.2 eV and 25%, with differences under 50% off and 85% right in sign). RPBE met it. Trends between faces are barely tested. No measured case had a halogen, a precursor or a large ligand, or was on Mo or a silicide.", "A random 162 steps were searched again on PET-MAD alone, about three times as hard and from another seed. In rev-vdW-DF2 its top was over 0.1 eV lower (about 14% of a typical barrier) in 24, and that much higher in 11. Only 10 of the lower ones were converged saddles that lead to the products, and those were at most 0.5 eV lower.", "As a test of the program alone, VASP made r²SCAN+rVV10 single points on the same structures for 1099 steps of smaller fragments without spin. Its barriers differed from our DFT code's by a mean 0.004 eV (0.6% of their mean size), and by at most 0.03."], "outcome": "The top is a saddle that was converged on DFT's forces, with a negative curvature along its mode. DFT relaxations from its two sides gave the structures before and after it. Those could stop at 0.05 eV/Å, so either may be a shelf and no true minimum.", "top_above_the_reactants_eV": {"rev-vdW-DF2": 0.9, "r²SCAN+rVV10": 0.92, "optB88-vdW": 1.02, "RPBE": 1.22, "range": "0.32 eV, 32% of their mean size (0.12 eV without RPBE)"}, "top_above_the_free_molecule_eV": {"rev-vdW-DF2": -1.64, "r²SCAN+rVV10": -2.12, "optB88-vdW": -1.53, "RPBE": 1.4, "range": "3.52 eV, 210% of their mean size (0.59 eV without RPBE)", "signs": "differ, but only by RPBE's"}, "reaction_energy_eV": {"rev-vdW-DF2": -0.72, "r²SCAN+rVV10": -0.86, "optB88-vdW": -0.44, "RPBE": -0.26, "range": "0.60 eV, 105% of their mean size (0.42 eV without RPBE)", "signs": "agree"}, "rates": {"about": "By transition-state theory, at kT/h over the highest in free energy of the top and the two sides, with no tunnelling, diffusion or count of equivalent paths. Where two fragments meet, a constant is per site, and is to be multiplied by both coverages. The adsorbate's atoms vibrate harmonically on a rigid slab, with imaginary modes and those under 50 cm⁻¹ raised to that, which understates the entropy of what is loosely bound.", "°C": [200, 300, 400], "forward": {"rev-vdW-DF2_zero_point_change_to_the_top_eV": -0.05, "rev-vdW-DF2_prefactor_over_the_top_at_300_°C_per_s": "9.0e+11", "log10_rate_constant_per_s": {"rev-vdW-DF2": [2.8, 4.4, 5.6], "r²SCAN+rVV10": [2.7, 4.3, 5.4], "optB88-vdW": [1.6, 3.4, 4.7], "RPBE": [-0.5, 1.6, 3.2], "range": [3.3, 2.8, 2.4], "range_without_RPBE": [1.2, 1.0, 0.9]}}, "backward": {"rev-vdW-DF2_zero_point_change_to_the_top_eV": 0.05, "rev-vdW-DF2_prefactor_over_the_top_at_300_°C_per_s": "2.6e+13", "log10_rate_constant_per_s": {"rev-vdW-DF2": [-4.4, -1.3, 0.9], "r²SCAN+rVV10": [-6.1, -2.7, -0.3], "optB88-vdW": [-2.7, 0.2, 2.2], "RPBE": [-2.9, 0.0, 2.0], "range": [3.4, 2.9, 2.5], "range_without_RPBE": [3.4, 2.9, 2.5]}}, "from_the_gas": {"about": "Of an ideal gas that is trapped at every collision, and then either leaves or takes this step, on 15 sites a nm².", "collisions_per_site_and_s_at_10_Pa": [6200.0, 5600.0, 5200.0], "log10_chance_per_collision": {"rev-vdW-DF2": [0.0, 0.0, 0.0], "r²SCAN+rVV10": [0.0, 0.0, 0.0], "optB88-vdW": [0.0, 0.0, 0.0], "RPBE": [-23.3, -20.8, -19.0], "range": [23.3, 20.8, 19.0], "range_without_RPBE": [0.0, 0.0, 0.0]}}}, "in_rev-vdW-DF2": {"apart": {"Si(CH3)3(OC(CH3)(CHC(CH3)(O)))*": "C to 1 Ru (×3); O to 2 Ru; O to 1 Ru", "CH3*": "C to 3 Ru", "Si(CH3)2(OC(CH3)(CHC(CH3)(O)))*": "O to 1 Ru (×2); C to 1 Ru (×3); Si to 3 Ru"}, "along_the_path": {"before": {"eV_against_the_top_on_the_structures_mesh": -0.91, "parting_Si15–C20_Å": 1.86, "bonded": "C to 1 Ru (×3); O to 2 Ru; O to 1 Ru"}, "top": {"eV_against_the_top_on_the_structures_mesh": 0.0, "parting_Si15–C20_Å": 2.02, "bonded": "C to 1 Ru (×4); O to 2 Ru; O to 1 Ru; Si to 1 Ru"}, "after": {"eV_against_the_top_on_the_structures_mesh": -0.82, "parting_Si15–C20_Å": 2.76, "bonded": "C to 1 Ru (×3); O to 2 Ru; O to 1 Ru; Si to 2 Ru; C to 2 Ru; H to 1 Ru"}}, "at_the_top": {"bonds_to_the_slab_Å": {"C5–Ru(s)": [2.18], "O6–Ru(s)": [2.12, 2.3], "C7–Ru(s)": [2.36], "C9–Ru(s)": [2.17], "O14–Ru(s)": [2.15], "Si15–Ru(s)": [2.75], "C20–Ru(s)": [2.38]}, "own_bonds_Å": {"C1–C5": 1.51, "C5–O6": 1.39, "C5–C7": 1.47, "C7–C9": 1.44, "C9–C10": 1.51, "C9–O14": 1.43, "O14–Si15": 1.75, "Si15–C16": 1.88, "Si15–C20": 2.02, "Si15–C24": 1.89}, "bader_charge_e": -0.72, "bader_charges_e": {"C1": 0.03, "C5": 0.42, "O6": -1.0, "C7": -0.12, "C9": 0.35, "C10": 0.04, "O14": -1.29, "Si15": 2.62, "C16": -0.71, "C20": -0.67, "C24": -0.69}, "work_function_eV": {"clean": 5.29, "with_it": 4.31}, "d_band_centre_of_the_bonded_atoms_when_clean_eV": -1.46, "largest_move_of_a_slab_atom_Å": 0.18, "wavenumbers_cm-1": "194i 38 66 84 97 100 134 158 176 181 185 193 206 229 237 241 261 274 283 319 324 337 357 402 424 438 489 505 550 564 623 644 672 688 752 765 779 799 809 818 862 924 989 1000 1008 1038 1119 1145 1180 1235 1246 1250 1315 1343 1351 1359 1381 1392 1398 1400 1405 1408 1420 1422 1424 2537 2880 2896 2902 2905 2931 2944 2965 2971 3010 3012 3013 3017 3017 3031 3036", "structure_Å": "C1 0.00 0.00 3.06; H2 -0.01 -1.09 3.15; H3 0.23 0.44 4.05; H4 -1.00 0.34 2.76; C5 1.03 0.45 2.05; O6 0.94 1.81 1.75; C7 2.36 -0.15 2.16; H8 2.30 -1.15 2.61; C9 3.73 0.32 2.13; C10 4.74 -0.42 2.98; H11 4.70 -0.05 4.03; H12 5.76 -0.24 2.61; H13 4.56 -1.50 2.98; O14 4.13 1.68 2.02; Si15 3.80 3.27 2.67; C16 5.52 3.71 3.32; H17 5.58 4.75 3.69; H18 5.77 3.03 4.14; H19 6.30 3.59 2.55; C20 2.86 5.03 2.37; H21 3.36 5.35 3.31; H22 1.79 4.94 2.56; H23 3.09 5.95 1.74; C24 2.70 2.79 4.13; H25 3.01 1.81 4.53; H26 2.80 3.53 4.93; H27 1.64 2.73 3.84; Ru(s) 0.75 -0.32 0.03; Ru(s) -0.59 2.05 0.04; Ru(s) 2.01 2.08 -0.06; Ru(s) 3.46 -0.34 0.08; Ru(s) 4.79 2.00 0.00; Ru(s) 3.47 4.36 0.18"}}, "notes": ["Si(CH3)3(OC(CH3)(CHC(CH3)(O)))* is taken as it lands from the gas, with no full bond from its Si to the slab. A form with one may be much lower, and may be the one in which it lands on another face.", "Whatever has over nine atoms other than H is in a wider cell than the rest. Each energy is taken against its own cell's clean slab.", "In RPBE the reactant lies above the free molecule at this structure, so that method's rates here mean little."], "run_times": ["a search for a fragment's poses with the learned potential PET-MAD (127 atoms): 1,638 s on 16 vCPUs (AMD EPYC).", "a search for a step's saddles with the learned potential PET-MAD (127 atoms): 4,082 s on 16 vCPUs (Intel Xeon).", "rev-vdW-DF2 search for a saddle and its ends in our DFT code, with the learned potential PET-MAD choosing the steps, 2 runs (127 atoms): 1,177 to 3,271 s each on 16 vCPUs (AMD EPYC, Intel Xeon).", "rev-vdW-DF2 relaxation of a slab in our DFT code (100 atoms): 82 s on 16 vCPUs (AMD EPYC).", "rev-vdW-DF2 single point on a slab in our DFT code, with a search for lower electronic states, 3 runs (100 to 127 atoms): 47 to 997 s each on 16 vCPUs (AMD EPYC).", "r²SCAN+rVV10 single point on a slab in our DFT code, with a search for lower electronic states, 2 runs (100 to 127 atoms): 266 to 412 s each on 16 vCPUs (AMD EPYC).", "optB88-vdW single point on a slab in our DFT code, with a search for lower electronic states, 2 runs (100 to 127 atoms): 78 to 379 s each on 16 vCPUs (AMD EPYC, Intel Xeon).", "RPBE single point on a slab in our DFT code, with a search for lower electronic states, 2 runs (100 to 127 atoms): 54 to 98 s each on 16 vCPUs (AMD EPYC).", "searches for saddles and their ends with a learned potential, and not DFT (127 atoms): 14 s on one shared H100.", "rev-vdW-DF2 force constants of an adsorbate by finite differences in our DFT code, 5 runs (127 atoms): 1,371 to 5,272 s each on 16 vCPUs (AMD EPYC, Intel Xeon)."]}